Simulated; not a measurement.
{"molecule": "CFI3", "what": "The cross section and rate for the ionisation of fluorotriiodomethane by electrons, with its polarisability, in the gas", "formula": "CFI3", "about": "Each species is calculated as one molecule in vacuum, in its lowest form found. Molecules are chosen to fill series, and some have never been made.", "series": ["The ions of MFI3, in the gas", "The ions of CI3X, in the gas", "The ions of CFX3, in the gas", "The ions of CF₄₋ₙIₙ, in the gas", "The ions of CFIₙ, in the gas"], "method": {"structure": "The lowest form found of the neutral, a singlet, from starts that the learned potential OrbMol-v2 proposed. It was relaxed in ωB97X-D3(BJ), in PySCF.", "cross_section": "The binary-encounter-Bethe (BEB) model of Kim and Rudd (Phys. Rev. A 50, 3954), a formula with no fitted constant, on the binding and kinetic energies of Hartree–Fock orbitals from PySCF 2.15.1. Those are in def2-TZVP. The level with the largest share (91%) of the orbital that ωB97X-D3(BJ)'s ion lacks is moved to ωB97M-V's vertical ionisation energy, as is any that lies above that, and the others keep Hartree–Fock's energies, which are often too deep. The rates depend strongly on those levels, so they're rougher than the peak. It's the total over all the ions that a collision gives, but leaves out excitation followed by autoionisation. Orbitals of like energies are listed together. Atoms beyond Ne have that basis uncontracted, and SBKJC core potentials, after Huo and Kim (Chem. Phys. Lett. 319, 576). Ionisation from those cores is left out.", "on_G₀W₀'s_levels": "The same sum, on ωB97X-D3(BJ)'s orbitals in that basis, with their binding energies from PySCF's G₀W₀ (density-fitted, by analytic continuation), and with no level moved. Each estimates a band of the photoelectron spectrum, without spin–orbit coupling, though beyond about 20 eV a real band often breaks up into satellites. Levels that DFT puts deeper than 40 eV only keep DFT's energies, and are marked so. A level's make-up is Löwdin's, in the free atoms' orbitals.", "dipole_and_polarisability": "ωB97M-V without its VV10 term, in PySCF, with all electrons in x2c-TZVPPall and diffuse functions. The polarisability is the electronic part alone, from the dipole in small static fields."}, "checks_against_measurements": ["On 13 measured peak cross sections of main-group molecules (etchants, CO2 and halides of Si, Ga, Ge and Sn), BEB on Hartree–Fock's levels is off by a mean of 1.54 Å² (20.6%), and it misses the limits that were set beforehand (20% in values, 50% in their differences, and 85% of those with the right sign). Its mean signed error is -9.8%, and its largest is 3.71 Å². Its differences between related molecules are 38% off, and 10 of the 11 that are clearly not zero have the right sign. On those 13, BEB on G₀W₀'s levels is off by 22.7%, and misses the limits too. On 7 more (alcohols, oxides of nitrogen and C2H2), which are too few to judge, the two are off by 12.5% and 20.6%, or 16.1% and 19.5% with a rough value for SiMe4.", "The rates, and the cross sections away from the peak, aren't checked.", "On 240 measured photoelectron bands up to 20 eV, of 50 small closed-shell molecules with no metal (matched in order), G₀W₀ is off by a mean of 0.24 eV (1.6%) and at most 1.0 eV, which passes the limit of 3% that was set beforehand. On 58 measured first bands of closed shells, many with heavy atoms, G₀W₀ is off by a mean of 0.15 eV (1.3%) and at most 0.5 eV, which passes the limit of 3% that was set beforehand. Radicals' aren't checked.", "On 16 measured polarisabilities (of hydrides, halides, three metallocenes and OsO4), ωB97M-V is off by a mean of 0.31 Å³ (3.6%), which passes the limit of 6% that was set beforehand, as do its trends. It had no case like this one, so this counts as unchecked."], "vertical_ionisation_energy_eV": {"ωB97M-V": 9.32, "PBE0-D3(BJ)": 8.94, "r²SCAN-D4": 8.77, "B2GP-PLYP-D3(BJ)": 9.08, "CCSD(T)": 9.23}, "Hartree–Fock_orbitals_[binding_eV,kinetic_eV,electrons]": [[9.8, 15.1, 2, "moved to the ionisation energy"], [10.2, 14.9, 4], [11.0, 16.3, 4], [11.5, 14.8, 2], [13.7, 28.9, 4], [18.0, 36.6, 2], [20.0, 73.4, 4], [22.8, 54.9, 2], [25.1, 13.6, 4], [28.7, 30.6, 2], [45.4, 99.8, 2], [312.0, 436.6, 2], [716.9, 1013.4, 2]], "BEB_cross_section_Å²": {"10 eV": 0.156, "12 eV": 1.63, "15 eV": 4.69, "20 eV": 8.81, "30 eV": 13.7, "50 eV": 16.9, "70 eV": 17.0, "100 eV": 15.9, "200 eV": 11.9, "500 eV": 6.75, "1000 eV": 4.03}, "its_peak": {"eV": 60, "Å²": 17.1}, "BEB_rate_coefficient_for_Maxwellian_electrons_m³_per_s": {"kT = 2 eV": {"value": 7.9e-16, "with_the_methods'_highest_and_lowest_ionisation_energies": [7.9e-16, 9.1e-16]}, "kT = 3 eV": {"value": 5.8e-15, "with_the_methods'_highest_and_lowest_ionisation_energies": [5.8e-15, 6.3e-15]}, "kT = 5 eV": {"value": 3.3e-14, "with_the_methods'_highest_and_lowest_ionisation_energies": [3.3e-14, 3.5e-14]}, "kT = 10 eV": {"value": 1.5e-13, "with_the_methods'_highest_and_lowest_ionisation_energies": [1.5e-13, 1.5e-13]}}, "on_G₀W₀'s_levels": {"G₀W₀_levels_[binding_eV,kinetic_eV,electrons,make-up]": [[9.4, 15.3, 2, "100% I 5p"], [9.8, 15.2, 4, "99% I 5p"], [10.6, 18.1, 4, "93% I 5p"], [11.0, 15.9, 2, "94% I 5p"], [12.7, 37.7, 4, "50% I 5p, 25% F 2p"], [16.5, 41.0, 2, "28% I 5p, 23% F 2p"], [17.1, 64.4, 4, "67% F 2p"], [20.3, 57.7, 2, "45% F 2p, 32% I 5s"], [21.9, 12.8, 4, "79% I 5s"], [24.6, 28.2, 2, "46% I 5s, 30% C 2s"], [38.9, 99.0, 2, "77% F 2s"], [285.6, 436.0, 2, "100% C 1s", "DFT's"], [675.2, 1012.8, 2, "100% F 1s", "DFT's"]], "BEB_cross_section_Å²": {"10 eV": 0.181, "12 eV": 2.05, "15 eV": 5.35, "20 eV": 9.73, "30 eV": 15.1, "50 eV": 18.4, "70 eV": 18.5, "100 eV": 17.3, "200 eV": 13.0, "500 eV": 7.32, "1000 eV": 4.37}, "its_peak": {"eV": 60, "Å²": 18.7}, "BEB_rate_coefficient_for_Maxwellian_electrons_m³_per_s": {"kT = 2 eV": 9.3e-16, "kT = 3 eV": 6.6e-15, "kT = 5 eV": 3.7e-14, "kT = 10 eV": 1.6e-13}, "agreement": "Its first level, at 9.45 eV, is 1% below ωB97M-V's vertical ionisation energy without its spin–orbit shift. Its peak is 9% above that on Hartree–Fock's levels, and its rate at kT = 3 eV is 15% above theirs."}, "in_ωB97M-V": {"dipole_moment_D": 0.8, "mean_polarisability_Å³": 17.3}, "atoms_in_ωB97X-D3(BJ)_Å": "C 0.000 0.000 0.000; F -0.902 -0.598 -0.812; I 1.884 0.011 -0.981; I -0.652 1.985 0.382; I 0.114 -1.105 1.810", "run_times": ["ωB97X-D3(BJ) relaxations of a neutral species, with its vibrations, and its single points in four functionals and with spin–orbit coupling, and its ions at that structure, its Hartree–Fock orbitals and its dipole in small fields, in PySCF (5 atoms): 504 s on 8 vCPUs (AMD EPYC).", "ωB97X-D3(BJ) single points of a neutral and its cation, with the neutral's Hartree–Fock orbitals and G0W0 levels, in PySCF (5 atoms): 109 s on 8 vCPUs (AMD EPYC)."]}